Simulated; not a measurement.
{"case": "Co in place of Ni at the interface of NiSi₂(110) on Si(110)", "method": "The results below are calculated by density functional theory, and not measured. Each follows the name of its functional. The learned potential PET-MAD relaxed 116 starting structures. From its lowest, r²SCAN in our DFT code (PAW, 500 eV, Gaussian smearing of 0.1 eV) relaxed 10 to 0.02 eV/Å on a shifted 3×3 k-mesh, and gave the listed sites' values on 6×5. The slab has a dipole correction. Its two ends are held, at the distance that PET-MAD's relaxation or else the clean cell gave, unless r²SCAN's stress across it was over 0.3 GPa and so reset that. HSE06, also in our DFT code, ran on the whole cell at r²SCAN's structures. Its value is its difference from r²SCAN on 4×3, added to r²SCAN's. Taking that on 3×3 instead moves the energies and shifts that are given by up to 0.02 eV. Band edges are the bulk crystal's in the same functional, placed in the cell by the potential at its atoms. For the lower density, only each region's lowest site, and any undistorted rival of a distorted one, were relaxed again by r²SCAN in a wider cell, with spin where they had it and values on 3×3. The meshes leave a change of under about 0.03 eV between the densities unresolved. A site has spin only where a moment is given. Nothing has spin–orbit coupling.", "check_against_measurements": "This method failed its check against measurements: r²SCAN missed 14 segregation and partition energies at silicides and germanides by 0.46 eV (root mean square), against 0.28 eV for guessing zero, though nearly all of those rest on one study each and about half weren't at equilibrium. Its shifts at the lowest site missed 22 measured changes in the effective barrier, mostly at unknown densities of dopant, by 0.26 eV, against 0.29 eV for guessing no change, and had the right sign for only 11 of the 15 that were 0.1 eV or more. No measurement tested the segregation energy from the semiconductor's interior, which site is lowest, the barriers themselves, or any value in HSE06 or at the lower density.", "numerical_checks": "In 24 cases at contacts, r²SCAN single points in VASP came within 0.08 eV of our DFT code's for one segregation energy each and any shift, and a finer k-mesh moved those by up to 0.04 eV. A longer search found no lower site for that energy but for a form of Se in Si that only a dense sheet can take. A slab thinner by a fifth moved four dopants' energies at one contact by up to 0.07 eV from the semiconductor's interior and 0.13 eV from the metal's.", "limits": "This is one ordered interface at 0 K, with one dopant atom in each cell. It has no steps, dislocations, vacancies, clusters or second phases, which can dominate a real sample, and nothing tests whether so much of the dopant would dissolve.", "interface": "Calculated figures here are r²SCAN's, unless another method is named. NiSi₂ (fluorite type, space group Fm-3m, with a = 5.39 Å before straining) is laid with its (110) face on Si(110), and its [0 0 1] direction along the semiconductor's [0 0 1]. The semiconductor has r²SCAN's own lattice, and the contact is strained to fit it, by +1.1% both along that direction and across it. That leaves it under a mean tension of 2.0 GPa, which a relaxed film lacks. That stress lowers a dopant's energy inside the contact by about 0.06 eV for each 5 Å³ that it adds, and does the opposite for one that shrinks the crystal. The Si ends in a plane of 6 Si. The next plane has 6 Si and 3 Ni, and the one over it 6 Si and 3 Ni. The bonds from the semiconductor to the contact, up to 1.2 times the sum of the covalent radii, are 6 Si–Si of 2.37 to 2.61 Å and 3 Si–Ni of 2.37 Å. The slab has 29 Å of the semiconductor under 15 Å of the contact. The contact's far face is held on the strained crystal's sites, and is bare. Hydrogen closes every bond of the semiconductor's far face. The learned potential PET-MAD searched over where each crystal ends and how the two lie, with single atoms of Ni and Si added or removed, and r²SCAN relaxed 10 of its lowest structures. The lowest of those was taken. Short anneals with that potential then found no lower arrangement of the same atoms. The search may have missed a lower structure, and kept only abrupt ones, so any mixing or further reaction of the two crystals is left out. The structure wasn't compared with a measured one.", "definitions": "The segregation energy is that of the cell with Co on the lowest site found at the interface, less that with it on the lowest found in one side's interior, both in place of Ni. It is negative where the dopant prefers the interface, which reaches from about 3.9 Å under the boundary to 3.8 Å over it. The boundary is the height at which Si, below, meets NiSi₂. The energies in sites count from that lowest site at the interface. Every cell is neutral and has one dopant, so in an interior too the dopants form a sheet. Its carriers can pass to the other side, 1 to 2 nm away, so that reference isn't a bulk crystal's at a set Fermi level. The shift is the doped cell's barrier for electrons less the clean cell's, from the electrostatic potential at the deep atoms of each side, so that it includes any band bending in the first 1 to 2 nm. The barrier for holes changes by as much the other way. A barrier lies between the Fermi level and a band edge of bulk Si, and is negative where the Fermi level is in that band. Co was also tried in place of Si or as an interstitial, with DFT only where the potential put that near the lowest. Sites that replace different atoms are compared at the chemical potentials that the crystals Si and NiSi₂ set.", "dopant_density_in_1e14_per_cm2": 1.59, "segregation_energy_eV": {"from the interior of NiSi₂": {"r2SCAN": 0.11, "HSE06": 0.12}}, "electron_barrier_shift_eV": {"r2SCAN": 0.01, "HSE06": -0.01}, "lowest_site_at_the_interface": {"relaxed_in": "r2SCAN", "place": "the second atomic layer of NiSi₂", "sort": "in place of Ni", "height_over_the_boundary_A": 2.9, "neighbours": "8 Si at 2.28 to 2.37 Å", "replaces_atom": 94}, "barriers_eV": {"r2SCAN": {"clean": {"for electrons": 0.33, "for holes": 0.45}, "doped": {"for electrons": 0.34, "for holes": 0.44}}, "HSE06": {"clean": {"for electrons": 0.46, "for holes": 0.69}, "doped": {"for electrons": 0.45, "for holes": 0.7}}}, "at_a_lower_density_in_r2SCAN": {"dopant_density_in_1e14_per_cm2": 0.8, "segregation_energy_eV": {"from the interior of NiSi₂": 0.08}, "electron_barrier_shift_eV": 0.01, "neighbours_at_the_interface": "8 Si at 2.27 to 2.36 Å"}, "over_all_sorts_of_site_in_r2SCAN": {"lowest_sort": {"at the interface": "in place of Ni", "inside Si": "as an interstitial", "inside NiSi₂": "in place of Ni"}, "segregation_energy_eV": {"from the interior of Si": -3.01, "from the interior of NiSi₂": 0.11}, "electron_barrier_shift_eV": 0.01}, "sites": [{"relaxed_in": "r2SCAN", "place": "the interior of Si", "sort": "as an interstitial", "height_over_the_boundary_A": -14.5, "neighbours": "6 Si at 2.32 to 2.33 Å", "moment_muB": {"r2SCAN": 1.0}, "counts_as_the_interface": false, "energy_eV": {"r2SCAN": 3.1}}, {"relaxed_in": "r2SCAN", "place": "the interior of Si", "sort": "as an interstitial", "height_over_the_boundary_A": -14.5, "neighbours": "10 Si at 2.39 to 2.75 Å", "moment_muB": {"r2SCAN": 1.1}, "counts_as_the_interface": false, "energy_eV": {"r2SCAN": 3.01}, "raises_the_upper_ends_levels_against_the_lowers_by_eV": {"r2SCAN": 0.19}}, {"relaxed_in": "r2SCAN", "place": "the first atomic layer of NiSi₂", "sort": "in place of Ni", "height_over_the_boundary_A": 1.1, "neighbours": "7 Si at 2.23 to 2.35 Å", "replaces_atom": 92, "counts_as_the_interface": true, "energy_eV": {"r2SCAN": 0.26}, "electron_barrier_shift_eV": {"r2SCAN": 0.04}}, {"relaxed_in": "r2SCAN", "place": "the second atomic layer of NiSi₂", "sort": "in place of Ni", "height_over_the_boundary_A": 2.9, "neighbours": "8 Si at 2.28 to 2.37 Å", "replaces_atom": 94, "counts_as_the_interface": true, "energy_eV": {"r2SCAN": 0.0, "HSE06": 0.0}, "electron_barrier_shift_eV": {"r2SCAN": 0.01, "HSE06": -0.01}}, {"relaxed_in": "r2SCAN", "place": "the interior of NiSi₂", "sort": "in place of Ni", "height_over_the_boundary_A": 8.5, "neighbours": "8 Si at 2.31 to 2.33 Å", "replaces_atom": 133, "counts_as_the_interface": false, "energy_eV": {"r2SCAN": -0.11, "HSE06": -0.12}}], "change_in_an_electrons_potential_energy": {"about": "In r²SCAN, with the dopant on that lowest site: the median over the other atoms in slices of 4 Å, against the deep atoms of Si.", "height_over_the_boundary_A": [-29, -25, -21, -17, -14, -10, -6, -2, 2, 6, 9, 13, 16], "eV": [0.0, 0.0, 0.0, 0.0, 0.0, 0.0, 0.0, 0.01, 0.03, 0.0, -0.02, -0.01, -0.01]}, "structures": {"about": "Cartesian positions in Å, both relaxed in r²SCAN. The doped one has the lowest site at the interface, and began from PET-MAD's relaxed structure. Atoms count from 1.", "cell": [[3.8496, 5.4442, 0.0], [-7.6993, 5.4442, 0.0], [0.0, 0.0, 60.1069]], "boundary_z": 37.58, "held_atoms": [1, 2, 3, 4, 13, 14, 15, 16, 25, 26, 27, 28, 37, 38, 39, 40, 41, 42, 142, 143, 144, 145, 146, 147, 160, 161, 162, 163, 164, 165, 178, 179, 180, 181, 182, 183], "clean": ["Si -1.930 8.170 7.656", "Si -3.856 4.066 7.655", "Si -3.855 5.438 9.564", "Si -1.930 6.798 9.565", "Si -1.926 8.160 11.488", "Si -3.850 4.078 11.488", "Si -3.847 5.438 13.412", "Si -1.922 6.801 13.412", "Si -1.918 8.161 15.338", "Si -3.843 4.079 15.338", "Si -3.839 5.440 17.263", "Si -1.914 6.802 17.264", "Si 1.919 2.726 7.656", "Si -3.855 9.510 7.656", "Si 3.844 5.438 9.565", "Si -5.780 6.798 9.564", "Si 1.924 2.716 11.488", "Si -3.850 9.522 11.488", "Si 3.852 5.438 13.412", "Si -5.771 6.801 13.412", "Si 1.932 2.717 15.338", "Si -3.843 9.523 15.338", "Si 3.860 5.440 17.263", "Si -5.764 6.802 17.264", "Si -1.930 2.726 7.655", "Si -0.006 4.066 7.656", "Si -0.006 5.438 9.565", "Si 1.919 6.797 9.564", "Si -1.926 2.715 11.487", "Si -0.001 4.077 11.488", "Si 0.003 5.438 13.412", "Si 1.928 6.801 13.412", "Si -1.918 2.717 15.337", "Si 0.007 4.079 15.338", "Si 0.011 5.440 17.263", "Si 1.936 6.802 17.263", "H -1.930 7.302 6.440", "H -3.857 4.933 6.439", "H -5.780 7.303 6.439", "H -3.855 10.377 6.439", "H -1.929 1.858 6.439", "H -0.006 4.934 6.439", "Si -1.910 8.162 19.189", "Si -3.835 4.080 19.189", "Si -3.831 5.441 21.114", "Si -1.906 6.803 21.115", "Si -1.902 8.164 23.040", "Si -3.827 4.082 23.039", "Si -3.823 5.442 24.963", "Si -1.898 6.805 24.966", "Si -1.895 8.165 26.892", "Si -3.819 4.083 26.888", "Si -3.815 5.444 28.812", "Si -1.890 6.806 28.819", "Si -1.886 8.167 30.746", "Si -3.811 4.084 30.735", "Si 1.939 2.718 19.189", "Si -3.835 9.525 19.189", "Si 3.868 5.441 21.114", "Si -5.756 6.803 21.115", "Si 1.947 2.720 23.040", "Si -3.827 9.526 23.039", "Si 3.876 5.442 24.964", "Si -5.748 6.805 24.966", "Si 1.955 2.721 26.892", "Si -3.819 9.527 26.888", "Si 3.884 5.444 28.812", "Si -5.740 6.806 28.819", "Si 1.963 2.723 30.746", "Si -3.811 9.528 30.735", "Si -1.910 2.718 19.189", "Si 0.015 4.080 19.189", "Si 0.019 5.441 21.114", "Si 1.944 6.803 21.115", "Si -1.902 2.720 23.040", "Si 0.023 4.082 23.039", "Si 0.026 5.442 24.964", "Si 1.951 6.805 24.966", "Si -1.895 2.721 26.892", "Si 0.030 4.083 26.888", "Si 0.034 5.444 28.812", "Si 1.959 6.806 28.819", "Si -1.886 2.723 30.746", "Si 0.039 4.084 30.735", "Si -3.807 5.452 32.651", "Si -1.882 6.806 32.673", "Si -1.878 8.170 34.596", "Si -3.802 4.075 34.555", "Si -3.806 5.462 36.470", "Si -1.880 6.888 36.571", "Si -3.816 4.119 38.434", "Ni -1.894 8.180 38.553", "Si -3.820 6.965 38.587", "Ni -3.821 5.501 40.384", "Si -5.748 4.171 40.319", "Si -5.744 6.857 40.415", "Ni -1.900 8.260 42.276", "Si -3.824 6.905 42.245", "Si -3.822 9.593 42.256", "Si 3.893 5.452 32.651", "Si -5.732 6.806 32.673", "Si 1.972 2.726 34.596", "Si -3.802 9.519 34.555", "Si 0.044 0.018 36.470", "Si -5.730 6.888 36.571", "Si -3.816 9.563 38.434", "Ni 1.956 2.736 38.553", "Si 0.030 1.521 38.587", "Ni 0.028 0.057 40.383", "Si 1.951 4.171 40.319", "Si -1.894 1.413 40.415", "Ni 1.950 2.816 42.276", "Si 0.026 1.461 42.245", "Si 0.027 4.149 42.256", "Si 0.043 5.452 32.651", "Si 1.968 6.806 32.673", "Si -1.878 2.726 34.596", "Si 0.047 4.075 34.555", "Si 0.044 5.462 36.470", "Si -1.880 1.443 36.571", "Si 0.034 4.119 38.434", "Ni -1.894 2.736 38.553", "Si 0.030 6.965 38.587", "Ni 0.028 5.501 40.384", "Si -1.898 4.171 40.319", "Si -1.894 6.857 40.415", "Ni -1.900 2.816 42.276", "Si 0.026 6.905 42.245", "Si -3.822 4.149 42.256", "Ni 0.026 5.546 44.134", "Si -1.899 4.193 44.146", "Si -1.896 6.887 44.160", "Ni -1.894 2.823 46.050", "Si 0.030 6.910 46.032", "Si -3.815 4.171 46.030", "Ni 0.039 5.539 47.912", "Si -1.888 4.186 47.941", "Si -1.884 6.889 47.935", "Ni -1.880 2.807 49.835", "Si 0.043 6.892 49.826", "Si -3.804 4.172 49.820", "Ni 0.048 5.527 51.719", "Si -1.877 4.179 51.719", "Si -1.877 6.875 51.719", "Ni -1.876 2.805 53.607", "Si 0.049 6.901 53.607", "Si -3.801 4.153 53.607", "Ni 0.026 0.102 44.134", "Si 1.950 4.193 44.146", "Si -1.896 1.443 44.160", "Ni 1.956 2.823 46.050", "Si 0.030 1.466 46.032", "Si 0.034 4.171 46.030", "Ni 0.039 0.095 47.912", "Si 1.962 4.186 47.941", "Si -1.884 1.445 47.935", "Ni 1.969 2.807 49.835", "Si 0.043 1.447 49.826", "Si 0.045 4.173 49.820", "Ni 0.048 0.083 51.719", "Si 1.972 4.179 51.719", "Si -1.877 1.431 51.719", "Ni 1.974 2.805 53.607", "Si 0.049 1.457 53.607", "Si 0.049 4.153 53.607", "Ni -3.823 5.546 44.134", "Si -5.749 4.193 44.146", "Si -5.745 6.887 44.160", "Ni -1.894 8.267 46.050", "Si -3.820 6.910 46.032", "Si -3.815 9.616 46.030", "Ni -3.811 5.539 47.912", "Si -5.737 4.186 47.941", "Si -5.733 6.889 47.935", "Ni -1.880 8.252 49.835", "Si -3.806 6.892 49.826", "Si -3.804 9.617 49.820", "Ni -3.802 5.527 51.719", "Si -5.727 4.179 51.719", "Si -5.727 6.875 51.719", "Ni -1.876 8.249 53.607", "Si -3.801 6.901 53.607", "Si -3.801 9.598 53.607"], "doped": ["Si -1.930 8.170 7.688", "Si -3.856 4.066 7.687", "Si -3.855 5.438 9.596", "Si -1.930 6.798 9.597", "Si -1.925 8.159 11.520", "Si -3.849 4.076 11.519", "Si -3.845 5.436 13.443", "Si -1.920 6.798 13.443", "Si -1.916 8.158 15.368", "Si -3.841 4.075 15.367", "Si -3.837 5.435 17.292", "Si -1.912 6.797 17.293", "Si 1.919 2.726 7.688", "Si -3.855 9.510 7.688", "Si 3.844 5.438 9.597", "Si -5.780 6.798 9.596", "Si 1.925 2.715 11.519", "Si -3.850 9.520 11.519", "Si 3.854 5.436 13.443", "Si -5.770 6.798 13.443", "Si 1.933 2.714 15.368", "Si -3.841 9.519 15.367", "Si 3.862 5.435 17.292", "Si -5.761 6.797 17.293", "Si -1.930 2.726 7.687", "Si -0.006 4.066 7.688", "Si -0.006 5.438 9.597", "Si 1.919 6.797 9.596", "Si -1.925 2.714 11.519", "Si 0.000 4.076 11.519", "Si 0.004 5.436 13.443", "Si 1.929 6.798 13.443", "Si -1.916 2.714 15.368", "Si 0.009 4.075 15.367", "Si 0.013 5.435 17.292", "Si 1.938 6.797 17.293", "H -1.930 7.302 6.472", "H -3.857 4.933 6.471", "H -5.780 7.303 6.471", "H -3.855 10.377 6.471", "H -1.929 1.858 6.471", "H -0.006 4.934 6.471", "Si -1.908 8.157 19.218", "Si -3.832 4.075 19.217", "Si -3.828 5.435 21.142", "Si -1.903 6.796 21.143", "Si -1.898 8.157 23.069", "Si -3.823 4.074 23.067", "Si -3.818 5.434 24.991", "Si -1.893 6.796 24.994", "Si -1.889 8.156 26.920", "Si -3.813 4.073 26.916", "Si -3.809 5.435 28.839", "Si -1.883 6.795 28.846", "Si -1.878 8.156 30.773", "Si -3.802 4.073 30.761", "Si 1.942 2.713 19.218", "Si -3.832 9.519 19.217", "Si 3.871 5.435 21.142", "Si -5.752 6.796 21.143", "Si 1.951 2.712 23.069", "Si -3.823 9.518 23.067", "Si 3.881 5.434 24.992", "Si -5.743 6.796 24.994", "Si 1.961 2.712 26.920", "Si -3.813 9.518 26.916", "Si 3.891 5.435 28.839", "Si -5.733 6.796 28.847", "Si 1.972 2.714 30.774", "Si -3.801 9.518 30.762", "Si -1.908 2.713 19.218", "Si 0.017 4.075 19.217", "Si 0.022 5.435 21.142", "Si 1.947 6.796 21.143", "Si -1.898 2.712 23.068", "Si 0.027 4.074 23.067", "Si 0.031 5.434 24.991", "Si 1.956 6.796 24.994", "Si -1.889 2.712 26.920", "Si 0.036 4.073 26.915", "Si 0.041 5.434 28.839", "Si 1.966 6.795 28.846", "Si -1.878 2.713 30.772", "Si 0.047 4.073 30.761", "Si -3.798 5.441 32.677", "Si -1.873 6.795 32.702", "Si -1.871 8.159 34.626", "Si -3.792 4.060 34.579", "Si -3.792 5.432 36.495", "Si -1.875 6.872 36.601", "Si -3.807 4.141 38.481", "Ni -1.889 8.188 38.561", "Si -3.811 6.971 38.639", "Co -3.812 5.527 40.399", "Si -5.713 4.192 40.328", "Si -5.722 6.850 40.427", "Ni -1.888 8.273 42.284", "Si -3.816 6.903 42.244", "Si -3.811 9.591 42.257", "Si 3.903 5.444 32.677", "Si -5.721 6.797 32.702", "Si 1.987 2.715 34.628", "Si -3.792 9.512 34.583", "Si 0.056 0.005 36.502", "Si -5.708 6.872 36.605", "Si -3.802 9.561 38.464", "Ni 1.966 2.744 38.565", "Si 0.045 1.535 38.616", "Ni 0.035 0.059 40.393", "Si 1.960 4.179 40.329", "Si -1.884 1.423 40.427", "Ni 1.953 2.832 42.281", "Si 0.038 1.469 42.246", "Si 0.029 4.162 42.254", "Si 0.053 5.440 32.678", "Si 1.976 6.795 32.699", "Si -1.867 2.712 34.624", "Si 0.058 4.061 34.583", "Si 0.053 5.451 36.492", "Si -1.872 1.432 36.602", "Si 0.036 4.126 38.458", "Ni -1.882 2.742 38.570", "Si 0.035 6.996 38.607", "Ni 0.041 5.517 40.386", "Si -1.911 4.201 40.330", "Si -1.902 6.859 40.427", "Ni -1.889 2.826 42.282", "Si 0.031 6.925 42.243", "Si -3.813 4.180 42.246", "Ni 0.029 5.559 44.132", "Si -1.898 4.203 44.145", "Si -1.896 6.897 44.159", "Ni -1.890 2.829 46.047", "Si 0.033 6.918 46.032", "Si -3.812 4.176 46.034", "Ni 0.039 5.542 47.910", "Si -1.887 4.189 47.942", "Si -1.883 6.892 47.934", "Ni -1.881 2.808 49.835", "Si 0.043 6.893 49.826", "Si -3.804 4.174 49.821", "Ni 0.048 5.527 51.719", "Si -1.877 4.179 51.719", "Si -1.877 6.875 51.719", "Ni -1.876 2.805 53.607", "Si 0.049 6.901 53.607", "Si -3.801 4.153 53.607", "Ni 0.037 0.107 44.134", "Si 1.955 4.205 44.147", "Si -1.888 1.449 44.158", "Ni 1.959 2.829 46.046", "Si 0.034 1.473 46.031", "Si 0.037 4.178 46.025", "Ni 0.040 0.098 47.910", "Si 1.963 4.190 47.941", "Si -1.882 1.448 47.932", "Ni 1.969 2.808 49.834", "Si 0.043 1.449 49.826", "Si 0.045 4.174 49.819", "Ni 0.048 0.083 51.719", "Si 1.972 4.179 51.719", "Si -1.877 1.431 51.719", "Ni 1.974 2.805 53.607", "Si 0.049 1.457 53.607", "Si 0.049 4.153 53.607", "Ni -3.816 5.556 44.151", "Si -5.735 4.201 44.148", "Si -5.734 6.894 44.155", "Ni -1.890 8.274 46.051", "Si -3.815 6.919 46.041", "Si -3.810 9.620 46.027", "Ni -3.810 5.542 47.917", "Si -5.736 4.190 47.943", "Si -5.732 6.893 47.932", "Ni -1.881 8.252 49.835", "Si -3.807 6.894 49.829", "Si -3.804 9.619 49.819", "Ni -3.802 5.527 51.719", "Si -5.727 4.179 51.719", "Si -5.727 6.875 51.719", "Ni -1.876 8.249 53.607", "Si -3.801 6.901 53.607", "Si -3.801 9.598 53.607"]}, "notes_on_the_results": {"warnings": ["In r²SCAN Co lies lower inside NiSi₂ than on any site that was found at the interface."]}, "run_times": ["r²SCAN relaxation in our DFT code, 5 runs (183 atoms): 166 to 739 s each on 16 vCPUs (AMD EPYC).", "search of the dopant's sites with the learned potential PET-MAD (183 atoms): 496 s on 16 vCPUs (AMD EPYC).", "run in our DFT code that needed a larger machine, 7 runs (183 to 184 atoms): 415 to 1,072 s each on 16 vCPUs (AMD EPYC).", "r²SCAN relaxation in our DFT code, 11 runs (183 to 366 atoms): 145 to 588 s each on 32 vCPUs (AMD EPYC).", "r²SCAN single point in our DFT code, 12 runs (2 to 183 atoms): 3 to 565 s each on 16 vCPUs (AMD EPYC).", "run in our DFT code that needed a larger machine, 2 runs (184 atoms): 683 to 895 s each on 32 vCPUs (AMD EPYC).", "r²SCAN single point in our DFT code, 2 runs (184 atoms): 669 to 1,561 s each on 60 vCPUs (AMD EPYC, Intel Xeon).", "HSE06 single point in our DFT code, 6 runs (183 atoms): 324 to 485 s each on 32 vCPUs (AMD EPYC).", "r²SCAN single point in our DFT code, 3 runs (366 atoms): 187 to 431 s each on 32 vCPUs (AMD EPYC).", "r²SCAN band edges of a bulk crystal in our DFT code, 2 runs (2 atoms): 5 s each on 16 vCPUs (AMD EPYC).", "HSE06 band edges of a bulk crystal in our DFT code (2 atoms): 7 s on 16 vCPUs (AMD EPYC)."]}